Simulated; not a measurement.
{"formula": "CuGa2AsTe2", "space_group": "I-4m2", "property": "point defect", "of": {"defect": "Si on Ga's site"}, "method": {"name": "r²SCAN+rVV10 supercell at one k-point, searched from several starting structures in PBEsol, corrected for its size, and set against HSE06's band edges", "program": "VASP 6.6.1, with our DFT code for the band edges and the permittivity, and pydefect 0.10.1 for the correction", "known_error": "Twenty donors' levels were 0.15 eV from measured ones on average, but the seven deeper than 0.1 eV were 0.4 off and the worst 1.4; formation energies were 0.5 eV off for Schottky and Frenkel pairs, nearly all in halides, and a like calculation of neutral oxygen vacancies was 0.8 eV off."}, "notes": ["Only the nearest neighbours are listed, so longer bonds may be left out.", "The remaining notes are on the crystal's structure and ground state.", "The ground state's two gaps alone don't show whether spin–orbit coupling has inverted the bands.", "r²SCAN+rVV10 puts Cu's and Ag's filled d levels too high, so such a compound's gap is typically 0.6 to 1.1 eV too narrow, and can close.", "With spin–orbit coupling a gap in r²SCAN+rVV10 is usually too narrow, unless the bands are inverted, so it needn't be nearer the real one than the gap without."], "caution": "Some of these results are doubtful; see the notes after them.", "values": {"host_band_gap_eV": 0.94, "stable_charges": [1, 0], "transition_levels": [{"charges": "+1/0", "above_valence_band_eV": 0.92, "below_conduction_band_eV": 0.03}], "formation_energy_with_fermi_level_at_valence_band_top_eV": {"+1": 0.36, "0": 1.28, "-1": 2.41}, "formation_energy_with_fermi_level_in_mid_gap_eV": 0.83, "growth_for_these_energies": {"favours_the_defect": "most", "chemical_potentials_from_elements_at_0_K_eV": {"Si": 0.0, "Ga": -0.66}, "in_equilibrium_with": ["the phases into which the crystal would decompose, in its place", "solid GaAs from the Materials Project", "solid SiAs (structure by analogy)"]}, "unpaired_electrons": {"+1": 0, "0": 1}}, "structure": {"cell": {"a": 4.141, "c": 17.755}, "sites": [["Cu", "2a", 0, 0, 0], ["Ga", "4e", 0, 0, 0.3266], ["As", "2c", 0, 0.5, 0.25], ["Te", "4f", 0, 0.5, 0.582]], "relaxed_in": "r²SCAN+rVV10", "starting_structure": "a calculated one, made by putting other elements into a structure from the Materials Project or the Crystallography Open Database and relaxing it with the learned potential PET-OMat"}, "ground_state": {"method": "r²SCAN+rVV10", "program": "our DFT code", "energy_above_hull_meV_per_atom": 17, "magnetic_order": "none"}, "notes_on_the_results": {"notes": ["Charges from +1 to −3 were calculated, in a supercell of 54 atoms whose images lie 12.4 Å apart. There, at one mean-value k-point, away from Γ, VASP relaxed 17 defect structures with PBEsol, and then, with r²SCAN+rVV10, the best at each charge that the defect held. A relaxation stops, often at its first step in the second functional, once it is predicted to gain under 4 meV more in the first or 8 meV in the second, and that gain is counted. One that runs out of steps may have up to 50 meV left. The size correction (after Kumagai and Oba) uses a static permittivity of 12.3 to 12.5 by axis, from our DFT code's perturbation theory with r²SCAN. That functional gives this crystal a direct gap of only 0.42 eV, so the permittivity is a rough one, from a coarse k-mesh that avoids the points of high symmetry.", "Aligned by the mean electrostatic potential, HSE06's valence-band top lies 0.36 eV below r²SCAN+rVV10's, and its conduction-band bottom 0.19 eV above r²SCAN+rVV10's, whose gap is 0.40 eV with the supercell's settings. These values leave out spin–orbit coupling, which narrows the ground state's gap by 0.15 eV. Unless it is said below, a deep level stays put while those edges move, so its depth changes by that edge's shift.", "No negative state was found to be stable in the gap (though the crossing (0/−1) lies only 0.19 eV inside the conduction band).", "At a charge of +1, it has 2 As at 2.42 Å and 2 Te at 2.58 Å, where Ga had 2 As at 2.48 Å and 2 Te at 2.63 Å. At a charge of 0, with one unpaired electron and 50% of the atoms' spin on one Si, one Te and one As, it has 2 As at 2.45 Å and 2 Te at 2.61 to 2.64 Å, where Ga had 2 As at 2.48 Å and 2 Te at 2.63 Å.", "At a charge of −1 it or the atoms near it can rearrange, but the best such structure that was found misses being stable by 0.19 eV where it comes nearest: it has 2 Cu at 2.50 to 2.80 Å, 1 As at 2.54 Å and 2 Te at 2.68 Å, where Ga had 2 As at 2.48 Å and 2 Te at 2.63 Å (of which 1 As is now 4.23 Å away), and lies 2.0 Å off the site.", "These energies put the crystal 17 meV per atom above its competing phases of other formulas, which is within the functional's error, so it is taken as level with them, which narrows the chemical potentials' range or fixes them.", "These further numbers aren't settled. At a charge of 0 the search for a trapped electron found one that is bound by 0.02 eV, but only 19% of it lies on its leading atom. The distortion that traps the electron costs 0.30 eV, so that its light would peak at 0.61 eV.", "With the Fermi level at the valence-band top, the formation energy is 4.16 eV at a charge of −2 and 6.12 eV at −3. By these runs those charges are never stable, and in a larger cell the defect may not keep them."]}, "run_times": {"this_property": ["Our DFT code, r²SCAN single point, 2 runs (6 atoms): 8 s (64 k-points) and 9 s (243 k-points) on 4 vCPUs (AMD EPYC).", "Our DFT code, r²SCAN single point with band energies, 3 runs (6 atoms): from 9 s (147 k-points, bands at 4 k-points) to 16 s (144 k-points, bands at 87 k-points) on 4 vCPUs (AMD EPYC), summing to 38 s.", "Our DFT code, HSE06 single point with band energies (6 atoms, 147 k-points, bands at 4 k-points): 87 s on 16 vCPUs (AMD EPYC).", "Our DFT code, HSE06 single point (6 atoms, 147 k-points): 37 s on 16 vCPUs (AMD EPYC).", "Our DFT code, r²SCAN DFPT permittivity and Born charges with their ground state (6 atoms, 64 k-points): 4.2 min on 4 vCPUs (AMD EPYC).", "Our DFT code, r²SCAN DFPT Γ-point phonons with their ground state (6 atoms, 64 k-points): 18 min on 4 vCPUs (AMD EPYC).", "pydefect, finite-size charge corrections, 24 runs: 1 to 3 s each on 4 vCPUs (AMD EPYC), summing to 50 s.", "Its runs, timed or not, include those on the perfect crystal, and any on an element, but not those behind its hull of competing phases."]}}